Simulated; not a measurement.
{"formula": "KLiCu2Se2", "space_group": "P-3m1", "property": "Bader charges", "method": {"name": "r²SCAN, with Bader's analysis of the density", "program": "our DFT code", "known_error": "In our tests on over 100 crystals, our DFT code's and VASP's mean charges of an element differed by 0.01 e in the median, and by about 0.3 e at most, in perchlorates, where our DFT code's match a calculation with all the electrons."}, "notes": ["A Bader charge is not an oxidation state: in a salt it's usually smaller, and in an alloy it also counts how the atoms share the space.", "Our own script averages the atoms' charges, and gives any maximum of the density on a bond between two like atoms of a non-metal or metalloid to those atoms.", "The remaining notes are on the crystal's structure and ground state.", "r²SCAN puts Cu's and Ag's filled d levels too high, so such a compound's gap is typically 0.6 to 1.1 eV too narrow, and can close."], "values": {"mean_charges_e": {"K": 0.79, "Li": 0.89, "Cu": 0.21, "Se": -1.05}, "mean_basin_volumes_Å3": {"K": 20.8, "Li": 3.7, "Cu": 16.7, "Se": 30.5}}, "structure": {"cell": {"a": 4.124, "c": 8.067}, "sites": [["K", "1a", 0, 0, 0], ["Li", "1b", 0, 0, 0.5], ["Cu", "2d", "1/3", "2/3", 0.327], ["Se", "2d", "1/3", "2/3", 0.7093]], "relaxed_in": "r²SCAN", "starting_structure": "a calculated one from the Alexandria database"}, "ground_state": {"method": "r²SCAN", "program": "our DFT code", "energy_above_hull_meV_per_atom": 73, "magnetic_order": "none"}, "run_times": {"this_property": ["Our DFT code, r²SCAN single point with Bader charges (6 atoms, 405 k-points): 5 s on 4 vCPUs (AMD EPYC)."]}}